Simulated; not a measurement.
{"step": "CH3I* → CH3* + I*", "face": "C54-TiSi₂(131)", "about": "Part of a network of reactions for the thermal atomic layer deposition of TiSi2 on itself. The slab was cut from the crystal at rev-vdW-DF2's lattice (a = 4.805, b = 8.267, c = 8.541 Å), and is 7.5 Å thick, with its lowest 50% of atoms held and Si and Ti outermost. In rev-vdW-DF2 its surface energy is 10% above that of the lowest face that was tried, (111), at chemical potentials midway between those of the film's equilibria with its two neighbouring solids. In rev-vdW-DF2's tests of this slab with Cl, CO and an adatom, a finer k-mesh than the energies' moved an energy of adsorption by up to 0.01 eV (0.8%), a wider cell (where the site was the same) by 0.008 eV (0.5%), and more held layers by 0.01 eV (0.7%), where the percentages are of those energies' mean size. By rev-vdW-DF2's static energies this ending would take up more Si even at the film's Si-poor limit, so a lone fragment here binds to a face that would probably be partly covered. The film is taken to be this form of the crystal, though it may grow in another, or be amorphous.", "method": "Plane-wave PAW DFT in our DFT code. rev-vdW-DF2 made the structures and vibrations, from starts that learned potentials proposed, and r²SCAN+rVV10, optB88-vdW and RPBE are single points on those structures. optB88-vdW is close kin to rev-vdW-DF2, so their agreement shows little, and RPBE has no dispersion, so it binds large fragments too weakly. A star marks what is adsorbed. Each fragment is alone in its cell on a clean face, where a film that grows is crowded and rough. Energies are electronic, with no zero-point energy unless they say so. The slab is Ti24Si48, with its lowest 36 atoms held, in a cell of 1.11 nm² by 25 Å, with a dipole correction. Its k-mesh is 2×2 shifted for structures and 3×3 shifted for energies, which are extrapolated from a Gaussian smearing of 0.2 eV. Each energy had a search for lower electronic states. rev-vdW-DF2's also tested for a magnet, and the other methods have spin only where it found one. Wavenumbers are with the slab held still, so by the reduced mass the stretch of a bond to one of its atoms is too low, by up to about half where that atom is much the lighter. Reactants and products are each at their lowest found, and apart, from runs that aren't among those timed here. Free molecules and solids were relaxed in rev-vdW-DF2 too, in cells and meshes of their own, and each method has one cutoff for them and the slab. Atoms count as bonded within 1.22 times the sum of their covalent radii plus 0.1 Å, and hollows of different stacking aren't told apart.", "search": "The learned potential PET-MAD began 18 scans and 40 guesses with the bonds half made, and refined the lowest, which it also tried at 24 other places. Another learned potential climbed from 32 copies of the lowest tops. DFT tried 4 of the lowest paths, and a lower one may exist. Moves between sites and conformers are taken to be faster than the step. One calculator jumped between all these structures, which is the likely cause of any warning on its trajectory's energy.", "known_errors": ["Against 15 barriers of small molecules on Ru, Rh, Ir and NiAl, derived from measurements (three are those of functionals that match molecular beams, one of them RPBE), the mean absolute error was 0.41 eV (46% of the mean size) in rev-vdW-DF2, 0.50 (55%) in r²SCAN+rVV10, 0.35 (39%) in optB88-vdW and 0.16 (18%) in RPBE. On average rev-vdW-DF2 put the 7 from the gas 0.56 eV (77%) too low, the 5 splittings on the surface 0.29 eV (31%) too low and the 3 recombinations 0.28 eV (22%) too high. In rev-vdW-DF2, 29 differences between them of over 0.2 eV (0.87 on average) were 58% off, and 86% had the right sign. So rev-vdW-DF2 missed our pass mark (0.2 eV and 25%, with differences under 50% off and 85% right in sign). RPBE met it. Trends between faces are barely tested. No measured case had a halogen, a precursor or a large ligand, or was on Mo or a silicide.", "A random 162 steps were searched again on PET-MAD alone, about three times as hard and from another seed. In rev-vdW-DF2 its top was over 0.1 eV lower (about 14% of a typical barrier) in 24, and that much higher in 11. Only 10 of the lower ones were converged saddles that lead to the products, and those were at most 0.5 eV lower.", "As a test of the program alone, VASP made r²SCAN+rVV10 single points on the same structures for 1099 steps of smaller fragments without spin. Its barriers differed from our DFT code's by a mean 0.004 eV (0.6% of their mean size), and by at most 0.03."], "outcome": "The top is a saddle that was converged on DFT's forces, with a negative curvature along its mode. DFT relaxations from its two sides gave the structures before and after it. Those could stop at 0.05 eV/Å, so either may be a shelf and no true minimum.", "top_above_the_reactants_eV": {"rev-vdW-DF2": 0.35, "r²SCAN+rVV10": 0.45, "optB88-vdW": 0.39, "RPBE": 0.64, "range": "0.29 eV, 63% of their mean size (0.10 eV without RPBE)"}, "top_above_the_free_molecule_eV": {"rev-vdW-DF2": -0.74, "r²SCAN+rVV10": -0.69, "optB88-vdW": -0.74, "RPBE": 0.18, "range": "0.92 eV, 157% of their mean size (0.05 eV without RPBE)", "signs": "differ, but only by RPBE's"}, "reaction_energy_eV": {"rev-vdW-DF2": -1.51, "r²SCAN+rVV10": -1.64, "optB88-vdW": -1.55, "RPBE": -1.37, "range": "0.27 eV, 18% of their mean size (0.13 eV without RPBE)", "signs": "agree"}, "rates": {"about": "By transition-state theory, at kT/h over the highest in free energy of the top and the two sides, with no tunnelling, diffusion or count of equivalent paths. Where two fragments meet, a constant is per site, and is to be multiplied by both coverages. The adsorbate's atoms vibrate harmonically on a rigid slab, with imaginary modes and those under 50 cm⁻¹ raised to that, which understates the entropy of what is loosely bound.", "°C": [200, 300, 400], "forward": {"rev-vdW-DF2_zero_point_change_to_the_top_eV": -0.08, "rev-vdW-DF2_prefactor_over_the_top_at_300_°C_per_s": "9.5e+11", "log10_rate_constant_per_s": {"rev-vdW-DF2": [9.0, 9.5, 9.9], "r²SCAN+rVV10": [7.9, 8.7, 9.2], "optB88-vdW": [8.6, 9.2, 9.6], "RPBE": [6.0, 7.0, 7.8], "range": [3.0, 2.5, 2.1], "range_without_RPBE": [1.1, 0.8, 0.7]}}, "backward": {"rev-vdW-DF2_zero_point_change_to_the_top_eV": -0.05, "rev-vdW-DF2_prefactor_over_the_top_at_300_°C_per_s": "8.0e+12", "log10_rate_constant_per_s": {"rev-vdW-DF2": [-6.5, -3.1, -0.7], "r²SCAN+rVV10": [-8.9, -5.1, -2.3], "optB88-vdW": [-7.3, -3.7, -1.2], "RPBE": [-8.0, -4.3, -1.7], "range": [2.4, 2.0, 1.6], "range_without_RPBE": [2.4, 2.0, 1.6]}}, "from_the_gas": {"about": "Of an ideal gas that is trapped at every collision, and then either leaves or takes this step, on 15 sites a nm².", "collisions_per_site_and_s_at_10_Pa": [6800.0, 6200.0, 5700.0], "log10_chance_per_collision": {"rev-vdW-DF2": [0.0, 0.0, 0.0], "r²SCAN+rVV10": [0.0, 0.0, 0.0], "optB88-vdW": [0.0, 0.0, 0.0], "RPBE": [-5.1, -4.6, -4.3], "range": [5.1, 4.6, 4.3], "range_without_RPBE": [0.0, 0.0, 0.0]}}}, "in_rev-vdW-DF2": {"apart": {"CH3I*": "I to 1 Ti", "CH3*": "C to 1 Si", "I*": "I to 1 Ti"}, "along_the_path": {"before": {"eV_against_the_top_on_the_structures_mesh": -0.21, "parting_C1–I5_Å": 2.24, "bonded": "I to 2 Ti"}, "top": {"eV_against_the_top_on_the_structures_mesh": 0.0, "parting_C1–I5_Å": 2.51, "bonded": "I to 2 Ti"}, "after": {"eV_against_the_top_on_the_structures_mesh": -1.56, "parting_C1–I5_Å": 4.14, "bonded": "C to 1 Ti; I to 2 Ti"}}, "at_the_top": {"bonds_to_the_slab_Å": {"I5–Ti(s)": [2.82, 2.98]}, "own_bonds_Å": {"C1–H2": 1.1, "C1–H3": 1.1, "C1–H4": 1.09, "C1–I5": 2.51}, "bader_charge_e": -0.39, "bader_charges_e": {"C1": -0.27, "H2": 0.02, "H3": 0.02, "H4": 0.06, "I5": -0.22}, "work_function_eV": {"clean": 4.38, "with_it": 4.14}, "d_band_centre_of_the_bonded_atoms_when_clean_eV": 1.09, "largest_move_of_a_slab_atom_Å": 0.21, "wavenumbers_cm-1": "168i 48 69 101 166 211 233 513 666 871 1365 1392 2851 3009 3098", "structure_Å": "C1 0.00 0.00 2.36; H2 0.02 -1.08 2.14; H3 -0.46 0.71 1.65; H4 -0.25 0.23 3.40; I5 2.42 0.65 2.13; Ti(s) 3.32 -0.43 -0.50; Ti(s) 2.43 2.46 -0.03"}}, "notes": ["No barrier was sought between the gas and its adsorbed state."], "run_times": ["a search for a fragment's poses with the learned potential PET-MAD (77 atoms): 275 s on 16 vCPUs (Intel Xeon).", "a search for a step's saddles with the learned potential PET-MAD (77 atoms): 839 s on 16 vCPUs (AMD EPYC).", "rev-vdW-DF2 search for a saddle and its ends in our DFT code, with the learned potential PET-MAD choosing the steps, 2 runs (77 atoms): 847 to 967 s each on 16 vCPUs (AMD EPYC, Intel Xeon).", "rev-vdW-DF2 relaxation of a slab in our DFT code (72 atoms): 31 s on 16 vCPUs (AMD EPYC).", "rev-vdW-DF2 single point on a slab in our DFT code, with a search for lower electronic states, 3 runs (72 to 77 atoms): 14 to 344 s each on 16 vCPUs (AMD EPYC).", "r²SCAN+rVV10 single point on a slab in our DFT code, with a search for lower electronic states, 2 runs (72 to 77 atoms): 104 to 232 s each on 16 vCPUs (AMD EPYC, Intel Xeon).", "optB88-vdW single point on a slab in our DFT code, with a search for lower electronic states, 2 runs (72 to 77 atoms): 31 to 41 s each on 16 vCPUs (AMD EPYC).", "RPBE single point on a slab in our DFT code, with a search for lower electronic states, 2 runs (72 to 77 atoms): 40 to 59 s each on 16 vCPUs (Intel Xeon).", "searches for saddles and their ends with a learned potential, and not DFT (77 atoms): 28 s on one shared H100.", "rev-vdW-DF2 force constants of an adsorbate by finite differences in our DFT code (77 atoms): 296 s on 16 vCPUs (AMD EPYC)."]}